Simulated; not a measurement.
{"material": "amorphous Si₂₃Ge₁₃Te₃₅Se₂₉", "family": "infrared chalcogenide glasses", "design": {"base": "Te", "second": "Se", "second_percent": 29, "third": "Si", "third_percent": 23, "fourth": "Ge", "fourth_percent": 13}, "nominal_atomic_percent": {"Ge": 13.0, "Se": 29.0, "Si": 23.0, "Te": 35.0}, "method": "One cell of this glass, which learned potentials quenched from the melt and DFT then relaxed. One cell's values scatter about the glass's. The melts were cooled under a load, which was chosen to bring six trial glasses near their measured densities. So fast a quench leaves more disorder than a real glass has, and the composition may really crystallise or unmix. VASP then calculated the cells in r²SCAN+rVV10 at one k-point, without spin. A cell counts as relaxed if no force is over 0.15 eV/Å. A learned potential proposes how the ions follow a strain or a field, and directions in which it slides are pinned. That can leave one cell's modulus a fifth too high. The moduli are Voigt's averages, an upper bound. Neighbours are counted within 0.4 Å of the sum of their covalent radii but not across four-membered rings, and their means are over the atoms. The mean bond length averages each kind of bond's median. The formation energy is from the elements' crystals and molecules, whose runs had their own cutoff and k-meshes, with no correction. The electrons' responses are plain r²SCAN's. The spectrum is of independent electrons on a finer mesh, with the empty bands raised by HSE06's shift. Tauc's line is fitted where α is 100,000 to 400,000 per cm. The index is at 1550 nm, from that spectrum alone. The index leaves out the defects' absorption, below the Tauc gap or under 0.25 eV in r²SCAN. A nearly gapless cell's index can be a fifth from the others'.", "check_against_measurements": {"summary": "Against measurements on chalcogenide films and glasses, this method's mean error, and its root-mean-square error in a change, were: density 3% low and 4% (32 cases, and 1 with no value); Young's modulus 14% low and 20% (32 cases); index 7% high and 11% (18 cases); dielectric constant κ 4% high and 24% (8 cases, and 2 with no value); Tauc gap 22% low and 29% (27 cases). Over amorphous materials of all sorts, they were 1% high and 2% for 50 bond lengths, and 1% high and 13% for 53 coordination numbers. Between like materials the Tauc gap did no better than predicting no change. There were too few cases to judge dielectric constant κ. No formation energy or thermal conductivity was compared.", "properties": {"density": {"bar": "met", "least_change_taken_as_resolved": "10%"}, "Young's modulus": {"bar": "missed, with an error in a change of 20%, against a bar of 13% and 44% for predicting no change", "least_change_taken_as_resolved": "22%"}, "refractive index": {"bar": "missed, with an error in a change of 11%, against a bar of 3.5% and 22% for predicting no change", "least_change_taken_as_resolved": "13%"}, "mean bond length": {"bar": "missed, with an error in a change of 2.7% among films, against a bar of 2% and 22% for predicting no change", "least_change_taken_as_resolved": "4%"}, "mean coordination number": {"bar": "missed, with an error in a change of 13% (15% among films), against a bar of 10% and 69% for predicting no change", "least_change_taken_as_resolved": "17%"}}, "failed": {"Tauc gap, between like materials": "an error in a change of 29%, against a bar of 9% and 24% for predicting no change"}}, "atoms_in_the_cell": {"Ge": 13, "Se": 29, "Si": 23, "Te": 35}, "density_g_per_cm3": 4.248, "youngs_modulus_gpa": 16.455, "mean_coordination": 2.7, "mean_bond_length_angstrom": 2.469, "formation_energy_ev_per_atom": -0.139, "static_dielectric_constant": 13.319, "refractive_index": 2.85, "tauc_gap_ev": 1.171, "bulk_modulus_gpa": 14.293, "shear_modulus_gpa": 6.29, "electronic_dielectric_constant": 8.161, "hse06_gap_between_levels_at_gamma_ev": 0.95, "failures": [], "structure_from_the_learned_potential": {"cubic_cell_side_angstrom": 14.737, "positions_angstrom": {"Ge": [[4.483, 13.971, 9.879], [11.404, 2.993, 0.057], [6.706, 2.04, 9.142], [2.904, 8.171, 5.194], [12.015, 7.704, 2.383], [7.828, 4.624, 14.292], [11.027, 9.975, 14.396], [11.74, 1.557, 12.696], [1.814, 7.686, 11.18], [14.347, 3.682, 11.278], [8.178, 13.679, 7.221], [5.081, 0.675, 7.926], [6.61, 1.874, 2.822]], "Se": [[3.115, 1.539, 7.008], [8.097, 2.751, 12.619], [1.279, 1.603, 3.967], [3.716, 4.65, 3.234], [6.7, 7.74, 13.607], [8.485, 2.954, 1.681], [9.562, 0.544, 6.107], [2.072, 14.054, 10.041], [13.008, 1.701, 1.423], [1.477, 12.32, 7.047], [11.077, 2.999, 4.434], [1.259, 7.34, 13.479], [13.162, 5.765, 3.175], [11.884, 5.761, 6.822], [12.399, 12.61, 6.441], [13.53, 12.522, 9.703], [1.397, 3.51, 0.669], [9.676, 6.099, 11.55], [11.185, 14.095, 3.138], [6.769, 7.034, 2.437], [7.61, 11.004, 12.672], [3.157, 12.829, 3.767], [1.976, 3.8, 12.068], [5.342, 4.567, 14.575], [3.658, 7.875, 1.183], [4.142, 10.399, 13.03], [14.405, 13.054, 3.767], [6.049, 10.712, 1.399], [9.409, 6.023, 4.031]], "Si": [[9.375, 13.768, 4.444], [3.147, 5.678, 5.236], [2.592, 2.759, 2.486], [10.354, 12.974, 1.322], [6.124, 9.897, 14.0], [9.008, 3.785, 3.812], [1.327, 11.846, 4.783], [14.353, 8.9, 13.471], [9.302, 3.86, 11.038], [5.338, 8.824, 2.449], [11.541, 8.038, 6.723], [5.582, 11.74, 11.865], [14.206, 13.327, 7.645], [11.431, 6.446, 13.016], [11.477, 5.236, 4.63], [1.498, 14.229, 3.055], [1.919, 5.031, 8.579], [3.61, 6.614, 8.481], [2.557, 3.184, 9.966], [5.531, 6.692, 0.543], [1.791, 1.239, 8.868], [0.151, 1.596, 0.187], [12.27, 11.241, 8.288]], "Te": [[8.092, 14.566, 9.721], [14.224, 1.127, 7.818], [11.322, 2.583, 10.331], [6.971, 3.053, 5.085], [5.162, 5.566, 6.803], [5.241, 11.537, 9.39], [14.328, 0.993, 12.493], [4.391, 1.201, 1.567], [0.07, 6.235, 9.803], [10.511, 13.95, 12.417], [8.508, 14.266, 0.222], [0.492, 11.154, 12.889], [10.232, 7.149, 0.438], [12.509, 8.392, 11.817], [13.471, 9.545, 1.039], [1.287, 10.138, 10.423], [10.058, 10.793, 9.425], [2.828, 8.857, 7.72], [5.246, 14.192, 12.35], [4.918, 2.84, 10.897], [5.806, 13.737, 6.152], [5.065, 9.565, 4.802], [8.955, 11.602, 5.677], [1.617, 14.294, 0.537], [0.897, 9.429, 4.103], [12.202, 12.818, 14.333], [9.595, 10.689, 1.839], [1.016, 4.793, 6.217], [4.288, 6.927, 10.865], [9.389, 8.474, 8.058], [8.193, 4.171, 8.748], [11.105, 9.156, 4.456], [7.295, 14.02, 2.883], [13.481, 9.09, 7.881], [13.213, 4.777, 13.663]]}}, "structure_relaxed_by_dft": {"cubic_cell_side_angstrom": 14.831, "positions_angstrom": {"Ge": [[4.531, 14.124, 9.911], [11.511, 3.081, 0.032], [6.741, 2.091, 9.173], [2.81, 8.233, 5.102], [11.954, 7.775, 2.519], [7.992, 4.553, 14.463], [11.132, 9.739, 14.401], [11.805, 1.548, 12.845], [1.9, 7.765, 11.187], [14.453, 3.715, 11.269], [8.127, 13.724, 7.313], [5.114, 0.75, 7.939], [6.764, 1.748, 2.874]], "Se": [[3.164, 1.697, 7.049], [8.228, 2.706, 12.722], [1.358, 1.657, 3.983], [3.782, 4.677, 3.219], [6.721, 7.725, 13.614], [8.734, 2.772, 1.782], [9.534, 0.44, 6.054], [2.116, 14.255, 10.051], [13.04, 1.79, 1.465], [1.527, 12.462, 7.086], [11.129, 3.133, 4.791], [1.301, 7.389, 13.462], [13.273, 5.93, 3.534], [11.611, 6.027, 7.063], [12.513, 12.786, 6.582], [13.784, 12.722, 9.8], [1.416, 3.537, 0.687], [9.842, 6.035, 11.428], [11.204, 13.785, 3.171], [6.858, 7.147, 2.395], [7.618, 11.046, 12.66], [3.149, 12.914, 3.75], [1.981, 3.839, 12.11], [5.488, 4.54, 14.718], [3.713, 7.848, 1.12], [4.162, 10.387, 13.015], [14.503, 13.27, 3.881], [6.019, 10.762, 1.282], [9.47, 6.072, 3.962]], "Si": [[9.433, 13.602, 4.558], [3.092, 5.718, 5.173], [2.657, 2.787, 2.478], [10.333, 12.773, 1.309], [6.156, 9.899, 13.98], [9.134, 3.81, 3.883], [1.318, 11.986, 4.83], [14.463, 8.948, 13.467], [9.397, 3.806, 11.092], [5.353, 8.877, 2.368], [11.38, 8.34, 6.992], [5.576, 11.777, 11.856], [14.367, 13.502, 7.71], [11.561, 6.445, 12.923], [11.504, 5.413, 4.84], [1.514, 14.367, 3.089], [2.012, 5.081, 8.602], [3.648, 6.709, 8.427], [2.61, 3.26, 10.012], [5.628, 6.7, 0.519], [1.83, 1.352, 8.895], [0.109, 1.649, 0.263], [12.43, 11.448, 8.466]], "Te": [[8.156, 14.786, 9.741], [14.355, 1.212, 7.849], [11.389, 2.455, 10.421], [7.003, 3.091, 5.054], [5.148, 5.677, 6.691], [5.279, 11.663, 9.369], [14.403, 1.064, 12.648], [4.504, 1.199, 1.614], [0.147, 6.293, 9.814], [10.577, 14.032, 12.621], [8.501, 14.204, 0.308], [0.538, 11.198, 12.903], [10.389, 7.095, 0.206], [12.663, 8.382, 11.732], [13.612, 9.453, 0.951], [1.3, 10.207, 10.441], [10.282, 11.212, 9.766], [2.771, 8.913, 7.641], [5.188, 14.204, 12.426], [4.951, 2.805, 10.973], [5.736, 13.85, 6.195], [4.988, 9.63, 4.71], [9.048, 11.522, 5.989], [1.58, 14.425, 0.583], [0.809, 9.597, 4.103], [12.233, 12.839, 14.469], [9.588, 10.439, 1.681], [1.016, 4.829, 6.267], [4.412, 7.051, 10.786], [9.457, 8.811, 8.639], [8.231, 4.205, 8.847], [10.871, 9.258, 4.717], [7.317, 13.919, 2.946], [13.498, 9.233, 8.002], [13.345, 4.789, 13.615]]}}, "run_times": ["melt and quench on a learned NEP in LAMMPS, and an anneal on PET-MAD-S 1.6, 6 runs (100 atoms): 797 to 1,215 s each on 4 vCPUs (AMD EPYC).", "r²SCAN+rVV10 relaxation in VASP, 6 runs (100 atoms): 870 to 2,204 s each on 16 vCPUs (AMD EPYC, Intel Xeon).", "r²SCAN response to a field in VASP, 4 runs (100 atoms): 2,402 to 5,089 s each on 16 vCPUs (AMD EPYC).", "r²SCAN+rVV10 force constants in VASP, 4 runs (100 atoms): 480 to 1,154 s each on 16 vCPUs (AMD EPYC, Intel Xeon).", "r²SCAN+rVV10 elastic constants in VASP, 6 runs (100 atoms): 1,187 to 2,347 s each on 16 vCPUs (AMD EPYC, Intel Xeon).", "HSE06 levels in VASP, 4 runs (100 atoms): 155 to 208 s each on 16 vCPUs (AMD EPYC, Intel Xeon).", "r²SCAN optical spectrum in VASP, 4 runs (100 atoms): 649 to 1,005 s each on 16 vCPUs (AMD EPYC)."]}